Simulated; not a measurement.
{"material": "amorphous Al₅₅Si₄₅ oxynitride with 6% N", "nominal_atomic_percent": {"Al": 20.56, "N": 3.76, "O": 58.86, "Si": 16.82}, "how_its_cells_were_made": "The learned potential PET-MAD-S 1.6 cooled 6 melts of about 101 atoms (starting temperature 3600 to 4200 K) at 80 to 92 K/ps, with its pressure corrected to DFT's, to 45% of their starting temperature, and then to 300 K in a few ps. VASP, in r²SCAN+rVV10 without spin, then relaxed each glass's atoms and volume at 0 K. Springs kept the hot anions from pairing. So fast a quench leaves more disorder than a real glass has, and the composition may really crystallise or unmix.", "cell": "Number 1 of 6. One cell's values scatter about the glass's.", "atoms_in_the_cell": {"Al": 20, "N": 4, "O": 58, "Si": 17}, "structure": {"method": "A learned potential's quench, last relaxed in r²SCAN+rVV10 by our DFT code.", "cubic_cell_side_angstrom": 10.716, "positions_angstrom": {"Al": [[6.42, 3.07, 9.88], [5.02, 8.37, 4.64], [9.31, 5.15, 4.37], [6.26, 7.05, 1.97], [4.03, 2.3, 1.08], [10.2, 8.44, 6.47], [3.26, 3.45, 4.03], [1.4, 5.52, 5.71], [2.14, 9.46, 1.14], [4.88, 2.39, 7.15], [1.7, 6.18, 0.42], [7.76, 9.1, 2.98], [7.98, 10.03, 6.41], [4.76, 4.83, 1.38], [5.35, 10.04, 0.92], [8.32, 5.11, 9.36], [8.79, 2.17, 0.39], [0.26, 5.46, 2.38], [7.9, 4.17, 1.75], [2.47, 8.53, 5.62]], "N": [[2.26, 6.92, 6.93], [2.9, 5.07, 4.66], [7.86, 2.35, 1.95], [1.14, 1.39, 6.91]], "O": [[9.34, 9.41, 3.59], [6.64, 4.55, 8.91], [1.37, 9.99, 10.39], [6.96, 10.38, 2.02], [4.56, 6.15, 2.63], [9.49, 4.53, 8.29], [1.15, 6.3, 9.43], [5.82, 3.73, 6.55], [10.56, 6.65, 6.84], [6.27, 8.17, 3.29], [6.05, 7.37, 5.61], [5.33, 7.93, 0.66], [5.1, 3.48, 0.22], [8.41, 8.29, 6.46], [1.24, 3.08, 9.14], [3.29, 3.03, 7.42], [10.48, 2.14, 0.4], [2.49, 10.23, 5.73], [5.98, 1.6, 3.76], [2.61, 2.03, 4.66], [7.32, 10.67, 7.82], [3.7, 10.07, 1.31], [8.31, 6.51, 4.57], [9.11, 3.99, 5.59], [1.1, 9.33, 2.52], [5.91, 10.18, 9.99], [0.98, 4.46, 0.8], [5.14, 1.03, 6.18], [7.45, 5.89, 7.07], [2.55, 7.81, 0.52], [0.81, 4.01, 6.75], [2.42, 2.19, 0.57], [0.34, 8.59, 8.23], [9.41, 2.16, 7.34], [9.29, 4.78, 2.62], [8.05, 7.79, 1.65], [7.12, 10.32, 4.96], [8.54, 6.61, 10.1], [3.76, 5.77, 0.14], [5.6, 1.88, 8.72], [1.98, 6.09, 2.32], [3.96, 7.81, 9.04], [3.99, 3.5, 2.44], [0.62, 8.58, 5.08], [3.29, 7.72, 4.18], [4.79, 5.93, 7.55], [9.68, 8.9, 10.54], [0.51, 0.45, 4.34], [4.69, 10.03, 4.21], [9.75, 10.31, 6.5], [6.55, 5.31, 1.62], [10.18, 0.23, 8.92], [5.37, 1.21, 1.27], [0.29, 5.56, 4.25], [8.19, 3.89, 10.69], [4.13, 8.46, 6.45], [7.59, 1.58, 9.95], [10.56, 6.77, 1.17]], "Si": [[6.1, 5.03, 7.41], [0.2, 9.65, 3.79], [1.74, 0.85, 5.36], [9.8, 3.71, 6.99], [6.59, 0.55, 9.07], [1.74, 2.83, 7.63], [3.16, 6.25, 3.46], [1.1, 2.95, 0.06], [6.65, 1.29, 2.32], [4.0, 7.38, 10.6], [3.89, 7.26, 7.51], [0.94, 6.98, 8.04], [9.23, 7.5, 0.52], [7.54, 6.99, 5.87], [5.65, 0.4, 4.83], [10.34, 0.84, 7.43], [0.07, 9.62, 9.6]]}}, "density": {"method": "The volume that VASP's r²SCAN+rVV10 gave after the learned potential's quench.", "known_error": "It was 4% from the measured density (root mean square) in 45 oxide glasses and dense films.", "g_per_cm3": 2.7}, "thermal_conductivity": {"method": "Calculated by the harmonic theory of Allen and Feldman, in r²SCAN+rVV10 without spin, by our plane-wave PAW DFT code. That relaxed the cell's atoms again at its volume, to 0.003 eV/Å, and found its force constants by perturbation theory, at 500 eV and Γ. They were interpolated to 4×4×4 wavevectors, with the long-ranged forces of the Born charges. A mode's diffusivity sums its couplings to the others by the heat flux, and we gave that sum's delta function a Gaussian's standard deviation of 1.5 meV, which is four spacings of the lower half of the modes. The modes have Bose–Einstein statistics, and the structure is frozen at every temperature. Anharmonicity, the long free paths of sound waves, any electrons' heat and a film's interfaces are left out.", "known_error": "It usually reads low, and it failed its check on films. For about 55 bulk oxide glasses at room temperature, it gave a median 0.8 of the measured value, and 0.65 to 1.1 for eight in ten. About a quarter of those were measured as diffusivities, which we multiplied by our own heat capacities. For 19 oxide and nitride films the median was 0.8 too, but that range was 0.5 to 1.6, and it predicted the changes between one laboratory's films no better than assuming none. In–Zn and In–Ga–Zn oxides read 0.45 to 0.75, and no oxide of Hf or Zr could be checked. Other temperatures are nearly unchecked, and the cold values can be much lower still, as Si₃N₄'s was at 100 K.", "at_300_k_w_per_m_k": 1.14, "along_x_y_and_z_at_300_k_w_per_m_k": [1.17, 1.08, 1.18], "by_temperature_w_per_m_k": {"100 K": 0.501, "150 K": 0.74, "200 K": 0.916, "250 K": 1.05, "300 K": 1.14, "400 K": 1.27, "500 K": 1.35, "600 K": 1.4}}, "dielectric_response": {"method": "Perturbation theory in r²SCAN+rVV10 by our DFT code, on a shifted 2×2×2 mesh, with the ions' part from the harmonic modes at Γ. One soft mode can dominate that part in a cell.", "known_error": "These weren't themselves checked against measurements. In 356 oxide cells both constants were a median 2% above those of a method in VASP, whose static constant erred by about 25% against measured oxides. That one was 1.6 to 1.8 times too high for five of nine films with much La or Zr, and only 0.4 to 0.6 of the four highest measured constants, those of Nb₂O₅, SrTa₂O₆, LaLuO₃ and a bismuth borate.", "electronic_dielectric_constant": 2.56, "static_dielectric_constant": 6.47, "mean_born_charges_e": {"Al": 2.76, "N": -1.98, "O": -1.74, "Si": 3.16}}, "run_times": ["r²SCAN+rVV10 relaxation, perturbation theory with a field and Allen–Feldman sums in our DFT code (99 atoms): 416 s on 16 vCPUs (AMD EPYC)."]}